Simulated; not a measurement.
{"formula": "Mg3NiAu4", "space_group": "P4/mmm", "property": "optical response and colour of a metal", "method": {"name": "r²SCAN", "program": "dft", "known_error": "In our tests on 21 metals, its reflectance near 633 nm missed the measured one by 4 percentage points in the median, but by 19 to 28 in copper, TiN and AuAl₂, and in an earlier test by 38 in VN."}, "notes": ["The spectrum is that of independent particles, without local fields or spin–orbit coupling. The free electrons' damping isn't calculated, but taken as 0.1 eV. The transitions between bands are smeared by 0.1 eV, and their lifetimes, which would smooth peaks and dips, are left out.", "A reflectance is a flat surface's at normal incidence, and the colour is that of its mirror reflection in daylight. They and ε are means over polarisations. The film is free-standing and has that mean ε, and the sunlight is AM1.5G. The sphere is far smaller than the wavelength, and a value for a range is a mean over photon energy. The dip is the lowest clear local minimum from 390 to 750 nm, and its place is only rough.", "r²SCAN puts the filled d bands of Au too high, so any transitions from them begin too low, in a true metal by some tenths of an eV.", "The lowest plasmon is taken as the first energy at which ε₁ rises through zero with an ε₂ under 2, or under 5 if that zero is sharp."], "structure": {"cell": {"a": 3.215, "c": 12.768}, "sites": [["Mg", "1a", 0, 0, 0], ["Mg", "2g", 0, 0, 0.2647], ["Ni", "1b", 0, 0, 0.5], ["Au", "2h", 0.5, 0.5, 0.1314], ["Au", "2h", 0.5, 0.5, 0.3887]], "relaxed_in": "r²SCAN", "starting_structure": "a calculated one from the Alexandria database"}, "values": {"unscreened_plasma_energy_of_free_electrons_eV": 6.56, "polarisation_of_plasmon_and_onset": "none, as they are those of the mean ε", "lowest_plasmon_eV": null, "interband_onset_eV": null, "reflectance_percent": {"450 nm": 77, "550 nm": 75, "633 nm": 74, "650 nm": 74}, "permittivity_at_633_nm": {"ε1": -18, "ε2": 19}, "dip_in_reflectance": {"wavelength_nm": 580, "reflectance_percent": 72}, "interband_ε2": {"0.5 eV": 96, "0.75 eV": 61, "1 eV": 37, "1.25 eV": 29, "1.5 eV": 24, "2 eV": 18, "3 eV": 5.5, "5 eV": 3.3}, "plasmonic_quality_−ε1/ε2_at_633_nm": 0.92, "colour_CIELAB": {"L*": 89, "a*": -1, "b*": -2, "C*": 2}, "sunlight_absorbed_by_an_opaque_piece_percent": 22, "daylight_through_a_10_nm_film_percent": 20, "width_of_hyperbolic_range_eV": 0.0, "absorption_of_a_small_sphere_in_water_um2_per_um3": {"400 to 700 nm": 13, "700 to 1350 nm": 3.0}, "mean_interband_ε2_from_800_to_2500_nm": 46}, "ground_state": {"method": "r²SCAN", "program": "dft", "energy_above_hull_meV_per_atom": 65, "magnetic_order": "none"}, "notes_on_the_results": {"notes": ["The free electrons' plasma energy is 6.56 eV (6.5 across c and 6.6 along c). The mean ε₁ first rises through zero at 8.06 eV, but with an ε₂ of 2.2 that is too damped to count as a plasmon. With such a loss a zero counts only if its width is under a fifth of its energy, and this one's width is 5.56 eV. The mean ε has no plasmon up to 23 eV.", "The mean ε₂ of the transitions between bands is already over 1 at 0.3 eV, the lowest energy that is looked at, so no onset is given.", "Between 0.5 and 5 eV, a small sphere of it in water absorbs with its most prominent peak at 4.27 eV, where its cross-section for each volume is 123 μm² per μm³ and ε is −2.7 + 3.5i for the polarisation that absorbs most. The sphere's plasmon needs ε₁ near −3.5 and a small ε₂."]}, "run_times": {"this_property": ["r²SCAN single point with independent-particle optics (8 atoms, 484 k-points, 242-point k-mesh for the optics, 110 bands, k·p interpolation between the k-points): 50 s on 4 vCPUs (AMD EPYC)."]}}